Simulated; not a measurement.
{"formula": "CaIn6Bi", "space_group": "Cmmm", "property": "relaxed structure and formation energy", "method": {"name": "r²SCAN", "program": "dft", "known_error": "On alloys and other crystals with few anions or none in our tests, it missed measured formation enthalpies by 0.05 eV per atom and volumes by 1.5% on average. Its competing phases and elements may have used any of our builds. Put on one zero, their energies agreed within 0.13 meV per atom in nine of ten, but about one magnetic run in fifty ended in another state."}, "notes": ["The hull is built from a list of measured and predicted phases of these elements, in the same method. Most of those were relaxed by a learned potential and then loosely by DFT, which in a few left the potential's cell as it was.", "Without spin–orbit coupling, which lowers free atoms of Tl, Pb, Bi and Po, the cohesive energy is too high.", "The states at the Fermi level are averaged over about 0.1 eV.", "A label such as In1 counts that element's sites, in the structure's order.", "The formation energy is relative to fcc Ca, tetragonal In and rhombohedral Bi.", "Our list of phases has no other structure of this formula, so none was compared."], "structure": {"cell": {"a": 6.962, "b": 11.237, "c": 5.634}, "sites": [["Ca", "2a", 0, 0, 0], ["In", "4e", 0.25, 0.25, 0], ["In", "4h", 0.2844, 0, 0.5], ["In", "4j", 0, 0.2189, 0.5], ["Bi", "2b", 0.5, 0, 0]], "relaxed_in": "r²SCAN", "before_relaxation": {"source": "a calculated one from the Alexandria database", "space_group": "Cmmm", "cell": {"a": 6.887, "b": 11.43, "c": 5.715}, "sites": [["Ca", "2a", 0, 0, 0], ["In", "4e", 0.25, 0.25, 0], ["In", "4h", 0.2709, 0, 0.5], ["In", "4j", 0, 0.2308, 0.5], ["Bi", "2b", 0.5, 0, 0]]}}, "values": {"formation_energy_eV_per_atom": -0.157, "energy_above_hull_meV_per_atom": 108, "cohesive_energy_eV_per_atom": 2.5, "band_gap_eV": 0.0, "states_at_fermi_level_per_eV_per_atom": 0.5, "unenhanced_sommerfeld_coefficient_mJ_per_K2_per_mol_of_atoms": 1.18, "density_g_per_cm3": 7.07, "volume_Å3_per_atom": 27.55, "magnetic_order": "none", "formation_energy_with_spin_orbit_eV_per_atom": -0.154, "band_gap_with_spin_orbit_eV": 0.0, "states_at_fermi_level_with_spin_orbit_per_eV_per_atom": 0.5, "dimensions_of_bonding": 3, "is_polar": false, "nearest_neighbours_Å": {"In–In": 3.0, "In–Bi": 3.19, "Ca–In": 3.3}, "neighbours": {"Ca": "12 In (4 at 3.30, 4 at 3.44 and 4 at 3.74 Å) and 2 Bi at 3.48 Å", "In1": "2 Ca at 3.30 Å, 2 Bi at 3.30 Å and 6 In (4 at 3.33 and 2 at 3.48 Å)", "In2": "5 In (1 at 3.00, 2 at 3.16 and 2 at 3.50 Å), 2 Bi at 3.19 Å and 2 Ca at 3.44 Å", "In3": "10 In at 3.16 to 3.55 Å and 2 Ca at 3.74 Å", "Bi": "8 In (4 at 3.19 and 4 at 3.30 Å) and 2 Ca at 3.48 Å"}, "lowest_mixture_of_other_formulas": [{"formula": "In", "space_group": "Cmce", "share_of_atoms": 0.625, "formation_energy_eV_per_atom": -0.019, "lies_below_the_elements_reference": true, "structure_is_by_analogy": true}, {"formula": "CaInBi", "space_group": "Cmcm", "share_of_atoms": 0.375, "formation_energy_eV_per_atom": -0.675, "structure_is_by_analogy": true}], "energy_above_that_mixture_meV_per_atom": 108}, "notes_on_the_results": {"notes": ["DFT reaches this structure both by itself and after a learned potential has taken the relaxation's first steps. No distortion of lower symmetry was looked for, except any that an order of spins or orbitals brings, so the crystal may be unstable against one.", "The values with spin–orbit coupling rest on a further run, with no atom moved. All the others leave it out. The coupling's change in the states at the Fermi level is only rough, above all near a band's edge, since its tetrahedra aren't corrected for the bands' curvature.", "No moments survive from a start with parallel spins."]}, "run_times": {"relaxation_and_ground_state": ["The learned potential PET-MAD, first guess at the structure, which DFT may not use (8 atoms): 10 s on 4 vCPUs (AMD EPYC).", "r²SCAN single point, 5 runs (8 atoms): from 13 s (160 k-points, light settings) to 28 s (420 k-points) on 4 vCPUs (Intel Xeon), summing to 1.8 min.", "r²SCAN relaxation, 3 runs (8 atoms): from 8 s (192 k-points, 7 steps) to 9 s (420 k-points, 5 steps) on 16 vCPUs (AMD EPYC), summing to 26 s.", "r²SCAN relaxation (8 atoms, 72 k-points, 4 steps): 20 s on 4 vCPUs (Intel Xeon).", "r²SCAN single point with band energies (8 atoms, 192 k-points, bands at 185 k-points): 7 s on 16 vCPUs (AMD EPYC).", "r²SCAN single point with density of states (8 atoms, 105 k-points, 840-point k-mesh for the density of states): 8 s on 16 vCPUs (AMD EPYC).", "r²SCAN+SOC single point with density of states (8 atoms, 105 k-points, 840-point k-mesh for the density of states): 22 s on 16 vCPUs (AMD EPYC).", "Together these used 26 vCPU-minutes."]}}